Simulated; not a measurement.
{"formula": "YRhPtSi2", "space_group": "I-4m2", "property": "band gap", "method": {"name": "HSE06, without phonons or spin–orbit coupling", "program": "dft", "known_error": "In our tests HSE06 closed several narrow gaps, of up to 0.3 eV, and an optical one of 0.75 eV. A zero can also be false where the real crystal has a lower symmetry."}, "caution": "The crystal's structure or ground state is in some doubt; see the notes after the results.", "values": {"band_gap_eV": 0.0, "band_gap_with_spin_orbit_eV": null}, "structure": {"cell": {"a": 4.042, "c": 10.083}, "sites": [["Y", "2a", 0, 0, 0], ["Rh", "2c", 0, 0.5, 0.25], ["Pt", "2d", 0, 0.5, 0.75], ["Si", "4e", 0, 0, 0.3835]], "relaxed_in": "r²SCAN", "starting_structure": "a calculated one from the Alexandria database"}, "ground_state": {"method": "r²SCAN", "program": "dft", "energy_above_hull_meV_per_atom": 48, "band_gap_eV": 0.0, "band_gap_with_spin_orbit_eV": 0.0, "magnetic_order": "none"}, "notes_on_the_results": {"notes": ["HSE06 with spin–orbit coupling wasn't run, since so plain a metal would have no gap with it either.", "The remaining notes are on the crystal's structure and ground state.", "The crystal lies 48 meV per atom above another structure of this formula, one built by analogy with a form of YIrPtSi₂, in space group P4/nmm."]}, "run_times": {"this_property": ["HSE06 single point with band energies (5 atoms, 243 k-points, bands at 8 k-points): 17 s on 16 vCPUs (AMD EPYC)."]}}